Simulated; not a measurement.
{"formula": "Gd3InO6", "space_group": "Cmc2_1", "property": "band gap and magnetic moments under pressure", "method": {"name": "r²SCAN, from cells of slightly less and more volume with the shape and atoms relaxed, at 0 K", "program": "dft", "known_error": "In our tests of r²SCAN on nine mostly stiff crystals without moments, the gap's dE/d ln V was on average 1.0 eV from the measured one and its dE/dP 7 meV per GPa, though a soft crystal's error per GPa can be many times that, and those tests say nothing of a magnet's slopes."}, "notes": ["The remaining notes are on the crystal's structure and ground state.", "The gap in r²SCAN is typically 20 to 30% too narrow, by our tests.", "r²SCAN can choose the wrong magnetic order, or give one to a crystal that really has none."], "caution": "Some of these results are doubtful; see the notes after them.", "values": {"gap_slope_with_pressure_meV_per_GPa": null, "gap_slope_with_log_volume_eV": null, "least_direct_gap_slope_with_log_volume_eV": null, "log_moment_slope_with_log_volume": 0.02, "hydrostatic_bulk_modulus_GPa": 134}, "structure": {"cell": {"a": 9.037, "b": 11.318, "c": 5.633}, "sites": [["Gd", "4a", 0, 0.1014, 0], ["Gd", "8b", 0.1957, 0.3939, 0.0521], ["In", "4a", 0, 0.3166, 0.5689], ["O", "4a", 0, 0.2807, 0.2169], ["O", "4a", 0, 0.4734, 0.7641], ["O", "8b", 0.1604, 0.0176, 0.2757], ["O", "8b", 0.1635, 0.2347, 0.7705]], "relaxed_in": "r²SCAN", "starting_structure": "a calculated one from the Alexandria database"}, "ground_state": {"method": "r²SCAN", "program": "dft", "energy_above_hull_meV_per_atom": 45, "band_gap_eV": 2.89, "magnetic_order": "antiferromagnetic", "kind_of_order_is_decided_in_this_method": false}, "notes_on_the_results": {"notes": ["With 2% less and more volume (steps of 0.02 in ln V), and the shape and atoms relaxed, in the same magnetic order, the pressure changes by +2.79 and −2.58 GPa, which is a bulk modulus of 134 GPa. Each 1% of volume changes a by 0.35%, b by 0.40% and c by 0.25%.", "The r²SCAN gap changes by −23 meV when squeezed and by +11 meV when stretched. Those make no single slope. The squeezed side alone gives a dE/d ln V of 1.17 eV and the stretched side 0.53, and neither counts as a result.", "The least direct gap changes by −24 meV when squeezed and by +11 meV when stretched. Those make no single slope. The squeezed side alone gives a dE/d ln V of 1.18 eV and the stretched side 0.54, and neither counts as a result.", "The integral of the spin density's size, which is 2.12 μB per atom, changes by −0.04% when squeezed and by +0.04% when stretched, so d ln m/d ln V is 0.02.", "The remaining notes are on the crystal's structure and ground state.", "Another structure of this formula, one from the Materials Project in space group R-3, lies 37 meV per atom below the crystal.", "The magnetic order is undecided, since the lowest states are too close to rank with confidence.", "The gap depends on the order: in r²SCAN and on the same k-points, another state, with a net moment of 7.0 μB per formula unit, has a gap that is 0.07 eV wider."]}, "run_times": {"this_property": ["r²SCAN relaxation in a fixed cell, 6 runs (20 atoms, 128 k-points, spin-polarised): from 82 s (3 steps) to 2.2 min (5 steps) on 16 vCPUs (AMD EPYC), summing to 10 min.", "r²SCAN single point with band energies, 3 runs (20 atoms, 128 k-points, bands at 67 k-points, spin-polarised): 55 to 59 s each on 16 vCPUs (AMD EPYC), summing to 2.8 min.", "Together these used 3.5 vCPU-hours."]}}